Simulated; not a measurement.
{"formula": "BiNiNpO6", "space_group": "P-31c", "property": "Bader charges", "method": {"name": "r²SCAN+U (U = 2.4 eV on Ni and 1 eV on Np), with Bader's analysis of the density", "program": "our DFT code", "known_error": "In our tests on over 100 crystals, our DFT code's and VASP's mean charges of an element differed by 0.01 e in the median, and by about 0.3 e at most, in perchlorates, where our DFT code's match a calculation with all the electrons."}, "notes": ["A Bader charge is not an oxidation state: in a salt it's usually smaller, and in an alloy it also counts how the atoms share the space.", "Our own script averages the atoms' charges, and gives any maximum of the density on a bond between two like atoms of a non-metal or metalloid to those atoms.", "The values leave out spin–orbit coupling.", "The remaining notes are on the crystal's structure and ground state.", "The ground state's two gaps alone don't show whether spin–orbit coupling has inverted the bands.", "In our tests on oxides of divalent Mn or Ni, the gap in r²SCAN with a U was mostly too narrow, by up to 1.8 eV.", "With spin–orbit coupling a gap in r²SCAN+U is usually too narrow, unless the bands are inverted, so it needn't be nearer the real one than the gap without.", "r²SCAN+U can choose the wrong magnetic order, or give one to a crystal that really has none."], "caution": "The crystal's structure or ground state is in some doubt; see the notes after the results.", "values": {"mean_charges_e": {"Bi": 2.11, "Ni": 1.35, "Np": 2.92, "O": -1.06}, "mean_basin_volumes_Å3": {"Bi": 17.7, "Ni": 8.8, "Np": 13.1, "O": 13.9}}, "structure": {"cell": {"a": 5.301, "c": 10.117}, "sites": [["Bi", "2b", 0, 0, 0], ["Ni", "2c", "1/3", "2/3", 0.25], ["Np", "2d", "2/3", "1/3", 0.25], ["O", "12i", 0.0072, 0.3599, 0.6394]], "relaxed_in": "r²SCAN+U (U = 2.4 eV on Ni and 1 eV on Np)", "starting_structure": "a calculated one from the Alexandria database"}, "ground_state": {"method": "r²SCAN+U", "program": "our DFT code", "energy_above_hull_meV_per_atom": 86, "magnetic_order": "antiferromagnetic", "kind_of_order_is_decided_in_this_method": false}, "notes_on_the_results": {"notes": ["The remaining notes are on the crystal's structure and ground state.", "The magnetic order is undecided, since the lowest states are too close to rank with confidence.", "The gap depends on the order: in r²SCAN+U and on the same k-points, another state, with a net moment of 2.0 μB per formula unit, has a gap that is 0.18 eV narrower."]}, "run_times": {"this_property": ["Our DFT code, r²SCAN+U single point with Bader charges (18 atoms, 196 k-points, spin-polarised): 44 s on 16 vCPUs (Intel Xeon)."]}}